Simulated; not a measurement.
{"title": "Si₃H₈(g) → Si₃H₇* + H*, at facing atoms of two dimer rows (bare Si and bare Si) on Si(001)-2×1", "sort": "dissociative adsorption", "process": "epitaxy on Si from the vapour, or its doping, pretreatment or contamination", "equation": "Si₃H₈(g) → Si₃H₇* + H*", "surface": "Si(001)-2×1: rows of dimers, eight to a cell. It is clean. The site is facing atoms of two dimer rows (Si and Si), which are bare. In the equation, * marks a group on the surface.", "molecules": ["trisilane"], "series": [{"series": "dissociative adsorption, as the reaction changes (crystal: Si; face: (001)-2×1; cover of the other sites: none; at facing atoms of two dimer rows (bare Si and bare Si))", "what_changes": "the reaction", "here": "Si₃H₈(g) → Si₃H₇* + H*"}, {"series": "dissociative adsorption, as the site changes (reaction: Si₃H₈(g) → Si₃H₇* + H*; crystal: Si; face: (001)-2×1; cover of the other sites: none)", "what_changes": "the site", "here": "at facing atoms of two dimer rows (bare Si and bare Si)"}], "method": {"slab": "The slab has 7 atomic layers, and was built at the bulk's r²SCAN+rVV10 lattice constants. Its lowest two layers are held, as is the underside's ending of H. The top's reconstruction and cover were chosen, and weren't tested against others. For this record DFT relaxed all but the 64 held atoms of the slab's 144 (Si₁₁₂H₃₂), in a periodic cell of 15.37 by 15.37 Å at 90° (2.36 nm²) that is 30 Å high.", "dft": "Plane-wave PAW DFT in our DFT code, with a cutoff of 510 eV (around which the plane waves fade out), the single k-point (0.25, 0.25), Gaussian smearing of 0.02 eV and a dipole correction. Each gas is one molecule in a box, at the same cutoff. Structures were converged on r²SCAN+rVV10's own forces, to 0.03 eV/Å unless a doubt says otherwise, by our optimiser, in which a learned potential only chooses the next point. Each energy is then a single point with a search for lower electronic states, magnetic ones included. The values in HSE06-D3(BJ), rev-vdW-DF2 and RPBE are such single points on r²SCAN+rVV10's structures, and not those methods' own minima or saddles. RPBE has no dispersion term, so can put a state that dispersion binds, as it does a large adsorbed molecule, far too high.", "search": "Paths were searched with the potential PET-MAD (PET-MAD-S 1.6, learned from r²SCAN without spin), with D3(BJ) added. From 2 choices of reacting atoms it relaxed 112 poses with the bonds half made, tried to climb from 18 of them to saddles, and drove the bonds from 10 other starts, and found 10 paths, repeats included. One of the lowest paths was then tried in DFT. A lower path, or another reaction altogether, may exist. Any barrier between the gas and the path's start wasn't searched for in DFT. For the adsorbed gas, DFT also began from a like step's form, with this step's elements put in and relaxed on a learned potential.", "zero_point_terms": "They are harmonic, from the vibrations of 19 atoms at and around the reacting bonds, with all the others held. Each is for r²SCAN+rVV10's own states, and needn't suit a method whose value is between others."}, "known_errors": ["This sort of step missed our check against measurements. Against 3 measured activation energies of hydrides' and HCl's sticking on Si(001) and Ge(001), with zero-point terms added and the lowest of our mechanisms for each, r²SCAN+rVV10 was off by 0.33 eV on average (98% of their mean size), and too low in each. On the same structures the error was 0.26 eV (77%) in HSE06-D3(BJ), 0.21 eV (62%) in rev-vdW-DF2, 0.19 eV (57%) in RPBE. An apparent activation energy of sticking is only a rough measure of the saddle's energy from the gas.", "In 94 random steps of this kind, a second search with two to four times the tries found a path more than 0.1 eV lower, or one with no barrier, in 6, where barriers averaged 1.0 eV. Six slower ones hadn't ended, and neither search can find a mechanism that wasn't among its routes.", "On our structures, mostly of non-metals, VASP's single points repeated 133 of r²SCAN+rVV10's barriers to 0.008 eV on average (1% of their mean size), and 159 reaction energies to 0.012 eV (1%). A finer k-mesh moved such values by under 0.01 eV on average (under 1%), and by 0.17 eV at most.", "Energies are electronic ones, extrapolated to no smearing, with no zero-point, thermal or entropy terms and no spin–orbit coupling. They hold for this slab and coverage, and the slab's size wasn't varied for this case."], "doubts": ["Some of these results are doubtful; see the notes after them."], "reacting_bonds": {"site_and_mechanism": "Si₃H₇ goes to a surface Si atom and H to the other", "bonds_to_form": ["Si146–Si11", "H147–Si10"], "bonds_to_break": ["Si146–H147"]}, "outcome": "No barrier was found along this path. DFT followed it downhill to the reacted state. It starts 0.23 eV below the reactants apart, with the gas's nearest atom 3.0 Å from one of the surface's. The gas can also stay whole, as the adsorbed complex, and the barrier from that is unknown.", "values": [{"quantity": "barrier from the path's start to its end", "definition": "No saddle was found, in r²SCAN+rVV10. The other methods didn't test that.", "eV": {"r²SCAN+rVV10": 0.0}}, {"quantity": "adsorption energy", "definition": "The energy of the adsorbed complex less that of the reactants apart. It's negative where the gas binds, before it reacts. Only places near the reacting sites were searched.", "eV": {"r²SCAN+rVV10": -0.78, "HSE06-D3(BJ)": -1.05, "rev-vdW-DF2": -0.78, "RPBE": 0.18}, "agreement": "The slab's 3 methods with dispersion agree on the sign, and span 0.27 eV, or 35% of r²SCAN+rVV10's value. RPBE, without dispersion, has the opposite sign to r²SCAN+rVV10.", "zero_point_term_to_add_eV": {"r²SCAN+rVV10": 0.0}}, {"quantity": "reaction energy", "definition": "The energy of the path's end less that of the reactants apart. It's negative where the step releases energy. The product is the minimum in which this path ends, and may not be the lowest.", "eV": {"r²SCAN+rVV10": -2.34, "HSE06-D3(BJ)": -2.46, "rev-vdW-DF2": -2.12, "RPBE": -1.32}, "agreement": "The slab's 3 methods with dispersion agree on the sign, and span 0.34 eV, or 15% of r²SCAN+rVV10's value. RPBE, without dispersion, has the same sign as r²SCAN+rVV10.", "zero_point_term_to_add_eV": {"r²SCAN+rVV10": 0.03}}, {"quantity": "reaction energy to the lowest product found", "definition": "The same equation's energy, to the lowest product of a separate search over sites and conformers, which a learned potential proposed and DFT relaxed. No path to that product was calculated. This case's series take this value. Its route or site, before it relaxed: Si₃H₇ goes to a surface Si atom and H to the other. In it Si10 is bonded to H147, Si26, Si22 and Si9; Si11 is bonded to Si146, Si23, Si27 and Si12; Si146 is bonded to H149, H148, Si145 and Si11; H147 is bonded to Si10. It's the lower of the two in r²SCAN+rVV10, but in rev-vdW-DF2 and RPBE the product of the plain reaction energy lies lower. It's also held by Si7–H153.", "eV": {"r²SCAN+rVV10": -2.51, "HSE06-D3(BJ)": -2.68, "rev-vdW-DF2": -2.07, "RPBE": -1.05}, "agreement": "The slab's 3 methods with dispersion agree on the sign, and span 0.61 eV, or 24% of r²SCAN+rVV10's value. RPBE, without dispersion, has the same sign as r²SCAN+rVV10."}], "notes": ["HSE06-D3(BJ)'s values are less sure, since the program warned of the surface before the step, the path's end and the adsorbed complex (dispersion reference change)."], "states": {"about": "All of these are r²SCAN+rVV10's, unless a key names another method. An atom's number is its place in the cell, and a bonded neighbour is any atom within about 1.3 times the sum of the covalent radii, which at a saddle can be a mere contact. Energies count from the surface before the step, with any arriving gas far away. Stiff vibrations are the harmonic ones above 1300 cm⁻¹, of the atoms around the reacting bonds alone. Bader's charges are left out where their basins were doubtful, and on a slab with covalent bonds between like atoms, where their signs can mislead. Löwdin's are on another scale, and are too positive by the electrons that their orbitals miss, as their mean shows. A slab's gap and edges are those of the whole thin slab at its k-points, surface states and underside included, so they aren't the material's own. Those points omit Γ, so they can overstate even the slab's gap, and serve only to compare states. Where a molecule has no bound empty level, its LUMO is a state of its box. The dipole is the whole cell's, and is positive where its positive end is on top.", "in_order": [{"state": "the surface before the step", "is": "a minimum", "bonded_neighbours_Å": {"Si10": "Si22 2.33, Si26 2.33, Si9 2.34", "Si11": "Si12 2.34, Si23 2.39, Si27 2.39"}, "loewdin_charges_e": {"Si10": 0.24, "Si11": -0.12, "mean of all atoms": 0.04}, "gap_eV": {"r²SCAN+rVV10": 0.58, "HSE06-D3(BJ)": 0.96}, "band_edges_from_the_vacuum_eV": {"r²SCAN+rVV10": {"highest_filled": -5.34, "lowest_empty": -4.76}, "HSE06-D3(BJ)": {"highest_filled": -5.51, "lowest_empty": -4.55}}, "dipole_e_Å": -0.33}, {"state": "the arriving gas", "is": "a molecule of Si₃H₈", "lengths_Å": {"Si146–H147": 1.48}, "stiff_vibrations_per_cm": [2191, 2198, 2209, 2213, 2217, 2218, 2220, 2222], "bonded_neighbours_Å": {"Si146": "H147 1.48, H149 1.49, H148 1.49, Si145 2.34", "H147": "Si146 1.48"}, "loewdin_charges_e": {"Si146": 0.4, "H147": -0.06, "mean of all atoms": 0.05}, "homo_lumo_gap_eV": {"r²SCAN+rVV10": 6.35, "HSE06-D3(BJ)": 6.88}}, {"state": "the adsorbed complex", "is": "a minimum off the path, the lowest that was found with the gas whole, which may lie at another site", "energy_eV": -0.78, "lengths_Å": {"Si146–H147": 1.49, "H155–Si10": 1.78, "Si145–Si10": 3.34}, "stiff_vibrations_per_cm": [1873, 2201, 2203, 2204, 2213, 2216, 2227, 2228], "bonded_neighbours_Å": {"Si10": "H155 1.78, Si26 2.35, Si22 2.35, Si9 2.40", "Si145": "H154 1.49, H155 1.56, Si146 2.35, Si150 2.35", "Si146": "H148 1.48, H149 1.48, H147 1.49, Si145 2.35", "H147": "Si146 1.49", "H155": "Si145 1.56, Si10 1.78"}, "loewdin_charges_e": {"Si10": 0.25, "Si145": 0.33, "Si146": 0.4, "H147": -0.05, "H155": -0.11, "mean of all atoms": 0.04}, "gap_eV": {"r²SCAN+rVV10": 0.59, "HSE06-D3(BJ)": 0.97}, "dipole_e_Å": 0.05, "other_bonds_since_the_reactants": "Si10–H155 formed"}, {"state": "the path's start", "is": "no minimum, but the point from which DFT's free relaxation began, as the potential's search placed it", "energy_eV": -0.23, "lengths_Å": {"Si146–Si11": 4.23, "H147–Si10": 3.0, "Si146–H147": 1.5}}, {"state": "the path's end", "is": "a minimum", "energy_eV": -2.34, "lengths_Å": {"Si146–Si11": 2.34, "H147–Si10": 1.5, "Si146–H147": 4.23}, "stiff_vibrations_per_cm": [1836, 2134, 2185, 2192, 2208, 2223, 2231, 2257], "bonded_neighbours_Å": {"Si10": "H147 1.50, Si26 2.37, Si22 2.37, Si9 2.45", "Si11": "Si146 2.34, Si23 2.36, Si27 2.36, Si12 2.40", "Si146": "H148 1.49, H149 1.49, Si11 2.34, Si145 2.34", "H147": "Si10 1.50"}, "loewdin_charges_e": {"Si10": 0.15, "Si11": 0.02, "Si146": 0.28, "H147": -0.06, "mean of all atoms": 0.04}, "gap_eV": {"r²SCAN+rVV10": 0.32, "HSE06-D3(BJ)": 0.66}, "dipole_e_Å": 0.27, "other_bonds_since_the_reactants": "Si12–H153 formed"}]}, "structures": {"about": "Positions in Å of the reacting groups and the atoms that hold them, with the vacuum along +z. The slab is periodic in its plane, so two bonded atoms may be printed a cell apart. The minima and saddles are r²SCAN+rVV10's.", "the path's start": "Si9 0.62 7.69 15.26; Si10 2.86 7.69 14.57; Si11 8.31 7.69 15.26; Si12 10.54 7.69 14.54; Si22 3.74 5.67 13.81; Si23 7.79 5.87 13.81; Si26 3.74 9.71 13.81; Si27 7.79 9.50 13.81; Si145 4.00 7.63 20.19; Si146 5.37 7.72 18.30; H147 4.56 7.66 17.04; H148 6.15 8.99 18.29; H149 6.31 6.58 18.30; Si150 5.23 7.81 22.17; H151 4.34 7.70 23.35; H152 6.25 6.73 22.24; H153 5.93 9.12 22.22; H154 3.00 8.74 20.13; H155 3.25 6.35 20.19", "the path's end": "Si9 0.63 7.69 15.32; Si10 3.07 7.69 15.02; Si11 8.42 7.68 14.96; Si12 10.80 7.69 14.65; Si22 3.69 5.74 13.83; Si23 7.76 5.79 13.72; Si26 3.69 9.64 13.83; Si27 7.76 9.59 13.73; Si145 9.42 8.94 18.38; Si146 7.86 7.63 17.23; H147 3.72 7.69 16.37; H148 6.48 8.12 17.47; H149 7.98 6.23 17.73; Si150 11.54 8.18 17.74; H151 12.64 9.16 17.62; H152 11.98 6.95 18.43; H153 11.42 7.62 16.27; H154 9.31 10.37 18.02; H155 9.34 8.78 19.86"}, "notes_on_the_results": {"doubts": ["A further relaxation, which began with an unpaired electron on each lone dangling bond, lowered the lowest product by 0.25 eV in r²SCAN+rVV10, and the values use that form. The way to it wasn't calculated, and any other state with two such bonds may be too high by about as much.", "The program warned of the lowest product in HSE06-D3(BJ) (dispersion reference change)."]}, "run_times": ["relaxations with the learned potential PET-MAD and D3(BJ) (144 atoms): 34 s on 8 vCPUs (AMD EPYC).", "r²SCAN+rVV10 relaxation in our DFT code, with the learned potential PET-MAD choosing the steps, 14 runs (144 to 158 atoms): 44 to 953 s each on 16 vCPUs (AMD EPYC, Intel Xeon, Intel Xeon 6975P-C).", "r²SCAN+rVV10 single point in our DFT code, with a search for lower electronic states, 15 runs (144 to 155 atoms): 110 to 743 s each on 16 vCPUs (AMD EPYC, Intel Xeon, Intel Xeon 6975P-C).", "search for the step's paths with the learned potential PET-MAD and D3(BJ) (155 atoms): 3,897 s on 16 vCPUs (Intel Xeon).", "r²SCAN+rVV10 relaxation of a molecule in our DFT code, with the learned potential PET-MAD choosing the steps (11 atoms): 22 s on 8 vCPUs (AMD EPYC).", "r²SCAN+rVV10 single point of a molecule in our DFT code, with a search for lower electronic states (11 atoms): 31 s on 8 vCPUs (AMD EPYC).", "r²SCAN+rVV10 search for saddles and their ends in our DFT code, with the learned potential PET-MAD choosing the steps (155 atoms): 1,244 s on 16 vCPUs (Intel Xeon).", "search for the lowest product with the learned potential PET-MAD and D3(BJ) (155 atoms): 546 s on 16 vCPUs (AMD EPYC).", "rev-vdW-DF2 single point in our DFT code, with a search for lower electronic states, 2 runs (144 to 155 atoms): 103 to 254 s each on 16 vCPUs (AMD EPYC, Intel Xeon).", "RPBE single point in our DFT code, with a search for lower electronic states, 2 runs (144 to 155 atoms): 67 to 115 s each on 16 vCPUs (AMD EPYC).", "HSE06-D3(BJ) single point in our DFT code, with a search for lower electronic states, 2 runs (144 to 155 atoms): 24 to 25 s each on one H100.", "rev-vdW-DF2 single point of a molecule in our DFT code, with a search for lower electronic states (11 atoms): 13 s on 8 vCPUs (AMD EPYC).", "RPBE single point of a molecule in our DFT code, with a search for lower electronic states (11 atoms): 8 s on 8 vCPUs (AMD EPYC).", "HSE06-D3(BJ) single point of a molecule in our DFT code, with a search for lower electronic states (11 atoms): 28 s on 8 vCPUs (AMD EPYC).", "rev-vdW-DF2 single points on 2 structures in our DFT code, with a search for lower electronic states (155 atoms): 395 s on 16 vCPUs (AMD EPYC 9755).", "RPBE single points on 2 structures in our DFT code, with a search for lower electronic states (155 atoms): 521 s on 16 vCPUs (AMD EPYC 9755).", "HSE06-D3(BJ) single points on 2 structures in our DFT code, with a search for lower electronic states (155 atoms): 43 s on one H100.", "r²SCAN+rVV10 force constants by finite differences in our DFT code, 3 runs (144 to 155 atoms): 1,066 to 2,380 s each on 16 vCPUs (Intel Xeon, Intel Xeon 6975P-C).", "r²SCAN+rVV10 force constants by finite differences in our DFT code (11 atoms): 328 s on 8 vCPUs (AMD EPYC)."]}